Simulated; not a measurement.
{"formula": "MgHg3Se4", "space_group": "P-43m", "property": "point defect", "of": {"defect": "interstitial Se"}, "method": {"name": "r²SCAN+rVV10 supercell at one k-point, searched from several starting structures in PBEsol, corrected for its size, and set against HSE06's band edges", "program": "VASP 6.6.1, with our DFT code for the band edges and the permittivity, and pydefect 0.10.1 for the correction"}, "notes": ["Charges from +4 to −2 were calculated, in a supercell of 48 atoms whose images lie 10.5 Å apart. There, at one mean-value k-point, away from Γ, VASP relaxed 23 defect structures with PBEsol, and then, with r²SCAN+rVV10, the best at each charge that the defect held. A relaxation stops, often at its first step in the second functional, once it is predicted to gain under 4 meV more in the first or 8 meV in the second, and that gain is counted. One that runs out of steps may have up to 50 meV left. The size correction (after Kumagai and Oba) uses a static permittivity of 18.2, from our DFT code's perturbation theory with r²SCAN. That functional gives this crystal a direct gap of only 0.33 eV, so the permittivity is a rough one, from a coarse k-mesh that avoids the points of high symmetry.", "The remaining notes are on the crystal's structure and ground state.", "The ground state's two gaps alone don't show whether spin–orbit coupling has inverted the bands."], "caution": "Some of these results are doubtful; see the notes after them.", "values": {"host_band_gap_eV": 0.77, "stable_charges": [4, 2, 1, 0], "further_charges_may_be_stable": true, "transition_levels": [{"charges": "+4/+2", "above_valence_band_eV": 0.09, "below_conduction_band_eV": 0.68}, {"charges": "+2/+1", "above_valence_band_eV": 0.27, "below_conduction_band_eV": 0.49}, {"charges": "+1/0", "above_valence_band_eV": 0.3, "below_conduction_band_eV": 0.46}], "formation_energy_with_fermi_level_at_valence_band_top_eV": {"+4": 0.54, "+3": 0.66, "+2": 0.72, "+1": 0.99, "0": 1.3}, "formation_energy_with_fermi_level_in_mid_gap_eV": 1.3, "growth_for_these_energies": {"favours_the_defect": "most", "chemical_potentials_from_elements_at_0_K_eV": {"Se": -0.07}, "in_equilibrium_with": ["the phases into which the crystal would decompose, in its place", "solid MgSe from the Materials Project", "solid MgSe₂ from the Materials Project"]}, "opposite_growth": {"chemical_potentials_from_elements_at_0_K_eV": {"Se": -0.51}, "in_equilibrium_with": ["the phases into which the crystal would decompose, in its place", "elemental Hg", "solid HgSe from the Materials Project"], "adds_to_formation_energy_eV": 0.44}, "unpaired_electrons": {"+4": 0, "+2": 0, "+1": 1, "0": 0}, "capture_of_a_carrier": {"charge_before": 1, "captures": "electron", "zero_phonon_line_eV": 0.46, "relaxation_energy_eV": 0.35, "mean_phonon_energy_meV": 20, "huang_rhys_factor": 17.7, "classical_barrier_to_nonradiative_capture_eV": 0.01, "emission_peak_if_radiative_eV": null, "emission_width_at_300_K_eV": null}}, "structure": {"cell": {"a": 6.089}, "sites": [["Mg", "1a", 0, 0, 0], ["Hg", "3c", 0, 0.5, 0.5], ["Se", "4e", 0.2437, 0.2437, 0.2437]], "relaxed_in": "r²SCAN+rVV10", "starting_structure": "a calculated one, made by putting other elements into a structure from the Materials Project or the Crystallography Open Database and relaxing it with the learned potential PET-OMat"}, "ground_state": {"method": "r²SCAN+rVV10", "program": "our DFT code", "energy_above_hull_meV_per_atom": 37, "magnetic_order": "none"}, "notes_on_the_results": {"notes": ["Aligned by the mean electrostatic potential, HSE06's valence-band top lies 0.25 eV below r²SCAN+rVV10's, and its conduction-band bottom 0.24 eV above r²SCAN+rVV10's, whose gap is 0.28 eV with the supercell's settings. These values leave out spin–orbit coupling, which narrows the ground state's gap by 0.10 eV. Unless it is said below, a deep level stays put while those edges move, so its depth changes by that edge's shift.", "The level (+4/+2) takes more than one electron at once, but there the charge +3 lies 0.03 eV higher, so near that a negative U isn't shown.", "At a charge of 0, it has 1 Se at 2.40 Å, 1 Hg at 2.60 Å and 1 Mg at 2.64 Å, and one Se atom has moved 1.1 Å away from it. At a charge of +1, with one unpaired electron and 66% of the atoms' spin on two Se, it has 1 Se at 2.32 Å, 1 Mg at 2.68 Å and 1 Hg at 2.72 Å, and one Se atom has moved 1.3 Å away from it. At a charge of +2, it has 3 Se at 2.56 to 2.59 Å, 1 Mg at 2.85 Å and 2 Hg at 3.04 to 3.06 Å. At a charge of +4, it has 3 Se at 2.33 to 2.42 Å, and 2 Hg atoms have moved 1.1 to 1.2 Å away from it.", "These energies put the crystal 37 meV per atom above its competing phases of other formulas, so it is taken as level with them, which narrows the chemical potentials' range or fixes them. From its element at 0 K, whatever else that would form, it costs 0.07 eV less.", "At a charge of +1 the defect can capture an electron from the conduction-band bottom, which frees 0.46 eV. The atoms then move, by 6.7 amu^½ Å in mass-weighted distance, and give 0.35 eV to phonons, so the emission peaks at 0.11 eV. Of that relaxation, 0.11 eV is the correction for the cell's size, mostly for the ions' polarisation beyond it. The motion and its forces are only those within the cell. By the forces that set off that motion, the phonons' mean energy is 20 meV, and so the Huang–Rhys factor is 18. That makes the band 0.20 eV wide at half its height in the cold, and 0.32 eV at 300 K. The two states' parabolas cross 0.01 eV up, which is the classical barrier to capture without light. Any error in HSE06's gap passes into these energies. Stiff modes rule the phonons' mean energy, so the Huang–Rhys factor is a lower bound. By these energies so much of what the capture frees goes to phonons that it would hardly give light, so its peak and width are only for information. In our tests in GaN, this method's emission peaks were 0.15 to 0.9 eV too low.", "That near the valence-band top, and at so high a charge, (+4/+2) and (+2/+1) may not lie in the gap at all, given the error of the correction for the cell's size. The search stops at a charge of +4, though the defect has more electrons to lose. So a level may be missing, and the formation energy too high where the Fermi level is low.", "With the Fermi level at the valence-band top, the formation energy is 4.07 eV at a charge of −1 and 5.41 eV at −2. By these runs those charges are never stable, and in a larger cell the defect may not keep them.", "The size correction reaches 1.7 eV, so the energy at a charge of +4 is less sure. The level (+4/+2) lies inside r²SCAN's own valence band, and would leave the gap if it moved with that edge to HSE06's. The charge +1 is stable by only 0.01 eV, which is within this method's error, so it may not be stable at all. Each charge's spin was chosen at a k-point that splits degenerate levels, and in PBEsol unless another came close there, so a higher one may be the true one. Only its likeliest places were calculated, so a lower one may have been missed. Only the nearest neighbours are listed, so longer bonds may be left out.", "Another form of this crystal is 1 meV per atom lower, so this one may be unstable to a distortion that this supercell can't hold.", "The remaining notes are on the crystal's structure and ground state.", "In r²SCAN+rVV10, a gap as narrow as this crystal's is often half the real one, or less."], "on_the_method": {"known_error": "This sort of defect wasn't checked systematically, but donors' levels deeper than 0.1 eV were 0.4 eV from measured ones on average, and anion vacancies' 0.6 eV; formation energies were 0.5 eV off for Schottky and Frenkel pairs, nearly all in halides, and a like calculation of neutral oxygen vacancies was 0.8 eV off."}}, "run_times": {"this_property": ["Our DFT code, r²SCAN single point, 2 runs (8 atoms): 5 s (54 k-points) and 7 s (256 k-points) on 4 vCPUs (AMD EPYC).", "Our DFT code, r²SCAN single point with band energies, 3 runs (8 atoms, 5×5×5 k-mesh): from 6 s (bands at 2 k-points) to 10 s (bands at 36 k-points) on 4 vCPUs (AMD EPYC), summing to 25 s.", "Our DFT code, HSE06 single point with band energies (8 atoms, 5×5×5 k-mesh, bands at 1 k-point): 47 s on 16 vCPUs (AMD EPYC).", "Our DFT code, r²SCAN single point with band energies (8 atoms, 5×5×5 k-mesh, bands at 4 k-points): 7 s on 4 vCPUs (AMD EPYC).", "Our DFT code, r²SCAN DFPT permittivity and Born charges with their ground state (8 atoms, 32 k-points): 3.6 min on 4 vCPUs (AMD EPYC).", "Our DFT code, r²SCAN DFPT Γ-point phonons with their ground state (8 atoms, 32 k-points): 11 min on 4 vCPUs (AMD EPYC).", "pydefect, finite-size charge corrections, 25 runs: 2 to 3 s each on 4 vCPUs (AMD EPYC), summing to 65 s.", "Its runs, timed or not, include those on the perfect crystal, and any on an element, but not those behind its hull of competing phases."]}}